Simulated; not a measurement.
{"formula": "CaLa2VO6", "space_group": "R-3", "property": "refractive index and optical absorption", "method": {"name": "r²SCAN+U by independent particles, moved to HSE06's gap, without excitons, local fields, phonons or spin–orbit coupling", "program": "dft", "known_error": "We have no test on magnets, and in our tests on 54 other crystals with direct gaps over 1.2 eV, it missed the refractive index measured below the gap by 3% on average."}, "notes": ["The onsets share the error of HSE06's gap. In our tests on seven magnetic oxides of Ti or V, HSE06's gap was 0.9 to 2.2 eV wider than the measured one.", "Coordinates of k are in the reciprocal axes of the conventional cell.", "The remaining notes are on the crystal's structure and ground state.", "r²SCAN+U can choose the wrong magnetic order, or give one to a crystal that really has none.", "A U can give moments to a compound with one d electron that really has none, as it does the metal SrVO₃, and VO₂, whose ions really pair."], "caution": "Some of these results are doubtful; see the notes after them.", "structure": {"cell": {"a": 5.837, "c": 13.515}, "sites": [["Ca", "3a", 0, 0, 0], ["La", "6c", 0, 0, 0.2589], ["V", "3b", 0, 0, 0.5], ["O", "18f", 0.0361, 0.4231, 0.2478]], "relaxed_in": "r²SCAN+U (U = 1 eV on V)", "starting_structure": "a calculated one from the Alexandria database"}, "values": {"refractive_index_at_long_wavelengths": 2.12, "electronic_permittivity": 4.49, "refractive_index_at_589_nm": 2.19, "refractive_index_at_589_nm_by_polarisation": {"across c": 2.19, "along c": 2.17}, "birefringence_at_long_wavelengths": 0.033, "birefringence_at_589_nm": 0.02, "abbe_number": 16, "onset_of_direct_absorption_at_1_per_μm_eV": 2.94, "onset_above_band_gap_eV": 0.09, "onset_of_direct_absorption_at_10_per_μm_eV": 2.97, "direct_absorption_at_589_nm_per_μm": 0, "efficiency_of_an_ideal_solar_cell_0.5_μm_thick_by_direct_absorption_percent": 2.6}, "ground_state": {"method": "r²SCAN+U", "program": "dft", "energy_above_hull_meV_per_atom": 47, "magnetic_order": "ferromagnetic"}, "notes_on_the_results": {"notes": ["Every transition is moved up by 1.61 eV, which makes the least direct gap 2.94 eV, as in HSE06. The band gap in HSE06 is 2.85 eV, and without phonons nothing is absorbed between the two.", "The transition across r²SCAN+U's least direct gap, at a point near k = (0.32, 0.14, 0.25), is weak: its Kane energy 2|p|²/m is 0.03 eV, as a mean over polarisations (0.01 across c and 0.06 along c). No transition at that point up to 3.0 eV higher has a mean Kane energy of 1 eV. But absorption is strong just above that gap, so the transition across the least direct gap doesn't describe the edge.", "Up to 10 eV, the mean ε₂, smoothed by 0.1 eV, has peaks of 1.5 at 3.0 eV, 3.2 at 5.6 eV and 5.5 at 7.6 eV.", "Sunlight (AM1.5G) offers 2.7 mA/cm² above the band gap of 2.85 eV, of which a film 500 nm thick on a mirror, with no reflection at its front, absorbs 1.1 by direct transitions. With only the radiative loss of a perfect absorber with that gap, a film's efficiency would be 2.6%. That is as uncertain as the absorption near the edge.", "The shift exceeds the gap that it corrects, so the strength of the absorption near the edge is uncertain. Where that absorption is strong, the index is uncertain too, even at long wavelengths. In a magnet one shift for all transitions is crude, and those within an ion's own shell, which colour many such crystals, are missing. r²SCAN+U misplaces the f levels of La, so the transitions from or to them are unreliable."]}, "run_times": {"this_property": ["HSE06 single point with band energies (10 atoms, 4×4×4 k-mesh, bands at 2 k-points, spin-polarised): 30 s on 16 vCPUs (AMD EPYC).", "r²SCAN+U single point with independent-particle optics (10 atoms, 400 k-points, 105 bands, k·p interpolation between the k-points, spin-polarised): 36 s on 16 vCPUs (AMD EPYC).", "r²SCAN+U single point with independent-particle optics (10 atoms, 400 k-points, 1 k-point for the optics, 48 empty bands, spin-polarised): 22 s on 16 vCPUs (AMD EPYC).", "Together these used 23 vCPU-minutes."]}}